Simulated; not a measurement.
{"formula": "ScTi2Pt9", "space_group": "P4/mmm", "property": "optical response and colour of a metal", "method": {"name": "r²SCAN", "program": "dft", "known_error": "In our tests on 21 metals, its reflectance near 633 nm missed the measured one by 4 percentage points in the median, but by 19 to 28 in copper, TiN and AuAl₂, and in an earlier test by 38 in VN."}, "notes": ["The spectrum is that of independent particles, without local fields or spin–orbit coupling. The free electrons' damping isn't calculated, but taken as 0.1 eV. The transitions between bands are smeared by 0.1 eV, and their lifetimes, which would smooth peaks and dips, are left out.", "A reflectance is a flat surface's at normal incidence, and the colour is that of its mirror reflection in daylight. They and ε are means over polarisations. The film is free-standing and has that mean ε, and the sunlight is AM1.5G. The sphere is far smaller than the wavelength, and a value for a range is a mean over photon energy. The dip is the lowest clear local minimum from 390 to 750 nm, and its place is only rough.", "The lowest plasmon is taken as the first energy at which ε₁ rises through zero with an ε₂ under 2, or under 5 if that zero is sharp. The strongest peak of energy loss can lie far higher. Over 8 eV ε₁ often grazes zero, so the plasmon can be many eV wide, and another zero could have counted. Its energy hasn't been tested against measurement."], "structure": {"cell": {"a": 3.939, "c": 11.818}, "sites": [["Sc", "1a", 0, 0, 0], ["Ti", "2g", 0, 0, 0.3324], ["Pt", "1c", 0.5, 0.5, 0], ["Pt", "2e", 0, 0.5, 0.5], ["Pt", "2h", 0.5, 0.5, 0.3363], ["Pt", "4i", 0, 0.5, 0.1731]], "relaxed_in": "r²SCAN", "starting_structure": "a calculated one from the Alexandria database"}, "values": {"unscreened_plasma_energy_of_free_electrons_eV": 3.11, "least_unscreened_plasma_energy_over_polarisations_eV": 2.97, "polarisation_of_plasmon_and_onset": "none, as they are those of the mean ε", "lowest_plasmon_eV": 11.5, "interband_onset_eV": null, "reflectance_percent": {"450 nm": 61, "550 nm": 63, "633 nm": 59, "650 nm": 59}, "permittivity_at_633_nm": {"ε1": 22, "ε2": 38}, "dip_in_reflectance": {"wavelength_nm": 440, "reflectance_percent": 61}, "interband_ε2": {"0.5 eV": 20, "0.75 eV": 28, "1 eV": 38, "1.25 eV": 34, "1.5 eV": 29, "2 eV": 39, "3 eV": 33, "5 eV": 7.3}, "colour_CIELAB": {"L*": 83, "a*": -3, "b*": 0, "C*": 3}, "sunlight_absorbed_by_an_opaque_piece_percent": 40, "daylight_through_a_10_nm_film_percent": 9, "width_of_hyperbolic_range_eV": 0.0, "absorption_of_a_small_sphere_in_water_um2_per_um3": {"400 to 700 nm": 6.6, "700 to 1350 nm": 2.6}, "mean_interband_ε2_from_800_to_2500_nm": 31}, "ground_state": {"method": "r²SCAN", "program": "dft", "energy_above_hull_meV_per_atom": 0, "magnetic_order": "none"}, "notes_on_the_results": {"notes": ["The free electrons' plasma energy is 3.11 eV (3.2 across c and 3.0 along c). The mean ε₁ first rises through zero at 0.42 eV, but with an ε₂ of 30 that is too damped to count as a plasmon. The lowest zero that is sharp, or has little loss, is the plasmon at 11.50 eV.", "Up to 8 eV, the mean ε₂ of the transitions between bands has local peaks of 38 at 1.0 eV and 45 at 2.3 eV. It is already over 1 at 0.3 eV, the lowest energy that is looked at, so no onset is given. A clear window, in which it stays under 1 just above the plasmon, is looked for only where the plasmon lies under 5 eV.", "The absorption of a small sphere of it in water has no strong, clear peak between 0.5 and 5 eV, but rises to 70 μm² per μm³ by 5 eV. The sphere's plasmon needs ε₁ near −3.5 and a small ε₂."]}, "run_times": {"this_property": ["r²SCAN single point with independent-particle optics (12 atoms, 324 k-points, 162-point k-mesh for the optics, 215 bands, k·p interpolation between the k-points): 3.0 min on 4 vCPUs (AMD EPYC)."]}}